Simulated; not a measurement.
{"formula": "Ca(H2SO4)2(HSO4)2", "space_group": "P-1", "property": "band gap under pressure", "method": {"name": "r²SCAN+rVV10, from cells of slightly less and more volume with the shape and atoms relaxed, at 0 K", "program": "dft", "known_error": "In our tests of r²SCAN on nine mostly stiff crystals without moments, the gap's dE/d ln V was on average 1.0 eV from the measured one and its dE/dP 7 meV per GPa, though a soft crystal's error per GPa can be many times that."}, "notes": ["Its molecules, chains or layers are only weakly bound to one another, so the modulus, and any slope per GPa, is rough.", "The remaining notes are on the crystal's structure and ground state.", "The gap in r²SCAN+rVV10 is typically 20 to 30% too narrow, by our tests."], "caution": "The crystal's structure or ground state is in some doubt; see the notes after the results.", "values": {"gap_slope_with_pressure_meV_per_GPa": 102, "gap_slope_with_log_volume_eV": -1.61, "least_direct_gap_slope_with_log_volume_eV": -1.54, "hydrostatic_bulk_modulus_GPa": 15.8}, "structure": {"cell": {"a": 5.262, "b": 7.854, "c": 8.13, "alpha": 88.18, "beta": 73.66, "gamma": 78.32}, "sites": [["Ca", "1a", 0, 0, 0], ["H", "2i", 0.2522, 0.0333, 0.4141], ["H", "2i", 0.2896, 0.4723, 0.6553], ["H", "2i", 0.3273, 0.5304, 0.1911], ["S", "2i", 0.0806, 0.3398, 0.26], ["S", "2i", 0.4697, 0.8205, 0.2481], ["O", "2i", 0.0325, 0.754, 0.8418], ["O", "2i", 0.1468, 0.5452, 0.6054], ["O", "2i", 0.2266, 0.464, 0.1349], ["O", "2i", 0.2594, 0.2406, 0.3489], ["O", "2i", 0.2732, 0.1276, 0.7744], ["O", "2i", 0.3482, 0.8738, 0.1101], ["O", "2i", 0.273, 0.9045, 0.4202], ["O", "2i", 0.4896, 0.6325, 0.2758]], "relaxed_in": "r²SCAN+rVV10", "starting_structure": "a calculated one from the Materials Project"}, "ground_state": {"method": "r²SCAN+rVV10", "program": "dft", "energy_above_hull_meV_per_atom": 4, "band_gap_eV": 6.77, "magnetic_order": "none"}, "notes_on_the_results": {"notes": ["With 2% less and more volume (steps of 0.02 in ln V), and the shape and atoms relaxed, the pressure changes by +0.34 and −0.29 GPa, which is a bulk modulus of 15.8 GPa. Each 1% of volume changes a by 0.44%, b by −0.05% and c by 0.57%, and the angles too.", "The r²SCAN+rVV10 gap changes by +33 meV when squeezed and by −32 meV when stretched, so dE/d ln V is −1.61 eV and dE/dP is 101.7 meV per GPa.", "The least direct gap changes by +31 meV when squeezed and by −30 meV when stretched, so its dE/d ln V is −1.54 eV and its dE/dP is 97.3 meV per GPa.", "The remaining notes are on the crystal's structure and ground state.", "Learned potentials relaxed some other structures of this formula and put them higher, and DFT didn't calculate them, so one may still be lower."]}, "run_times": {"this_property": ["r²SCAN+rVV10 relaxation in a fixed cell, 11 runs (27 atoms, 144 k-points): from 24 s (1 step) to 78 s (8 steps) on 16 vCPUs (AMD EPYC), summing to 9.8 min.", "r²SCAN+rVV10 single point with band energies, 3 runs (27 atoms, 32 k-points): from 14 s (bands at 85 k-points) to 15 s (bands at 67 k-points) on 16 vCPUs (AMD EPYC), summing to 44 s.", "Together these used 2.8 vCPU-hours."]}}